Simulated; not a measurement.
{"formula": "Y2Ni2O7", "space_group": "Fd-3m", "property": "phonon spectrum", "method": {"name": "harmonic phonons by finite displacements in r²SCAN+U", "program": "The DFT code for the forces and phonopy 4.13 for the interpolation, with our own scripts for the force constants and sums", "known_error": "In our tests of r²SCAN on insulators without moments, the highest optical frequency at Γ, without any longitudinal shift, was typically 1.3% from the measured one (91 crystals) and the entropy at 298 K 1.2% (62), with nine in ten within about 6 and 4%, but one soft polar mode was 30% too low."}, "notes": ["The force constants are from frozen waves at 3 distinct wavevectors, on a superlattice that is at least 13 Å across.", "The LO–TO splitting is from Born charges and ε∞ found by perturbation theory with r²SCAN+U.", "The optical frequencies at Γ are without the shift of the longitudinal modes.", "The sums over the modes are given whether or not the crystal survives to each temperature, and leave out anharmonicity and thermal expansion.", "An instability between the calculated wavevectors could be missed, as could a weak one to a uniform strain.", "The Debye temperature is that of a Debye spectrum with the same mean frequency, and can lie far from the usual one, which rests on the sound waves.", "The dispersion's lines are in the reciprocal axes of the conventional cell, and run from Γ up to the wave that doubles the primitive cell. A point with * is interpolated, which is least sure for the lowest branches, and can make a real mode imaginary. At ζ = 0 the longitudinal modes have their shift for that direction.", "The remaining notes are on the crystal's structure and ground state.", "In a compound of low-spin Fe, Co or Ni without moments, the gap in r²SCAN+U can be too wide as well as too narrow."], "structure": {"origin_choice": 2, "cell": {"a": 9.81}, "sites": [["Y", "16c", 0, 0, 0], ["Ni", "16d", 0.5, 0.5, 0.5], ["O", "8a", 0.125, 0.125, 0.125], ["O", "48f", 0.4217, 0.125, 0.125]], "relaxed_in": "r²SCAN+U (U = 2.4 eV on Ni)", "starting_structure": "a calculated one from the Alexandria database"}, "values": {"has_imaginary_modes": false, "highest_frequency_cm-1": 663, "optical_frequencies_at_gamma_cm-1": [76, 76, 76, 139, 139, 161, 161, 161, 197, 197, 197, 264, 264, 264, 284, 284, 284, 295, 295, 298, 298, 298, 314, 350, 350, 350, 368, 368, 368, 376, 376, 376, 400, 426, 426, 474, 474, 474, 504, 504, 504, 533, 550, 553, 553, 553, 555, 555, 555, 563, 563, 564, 564, 564, 595, 595, 595, 619, 619, 619, 633, 633, 633], "highest_longitudinal_frequency_at_gamma_cm-1": 637, "frequencies_at_zone_boundary_cm-1": {"L": [80, 92, 92, 108, 108, 138, 138, 174, 175, 175, 193, 193, 211, 230, 243, 243, 249, 251, 251, 265, 269, 269, 306, 306, 320, 334, 338, 343, 346, 358, 358, 365, 365, 389, 393, 393, 449, 449, 493, 493, 493, 498, 498, 500, 512, 533, 533, 543, 543, 552, 555, 564, 564, 575, 575, 588, 588, 594, 597, 599, 624, 625, 625, 644, 644, 658], "X": [94, 94, 118, 118, 125, 125, 158, 158, 169, 169, 200, 200, 229, 229, 242, 242, 245, 245, 269, 269, 272, 272, 294, 294, 320, 320, 327, 327, 334, 334, 372, 372, 387, 387, 401, 401, 467, 467, 471, 471, 502, 502, 503, 503, 519, 519, 537, 537, 542, 542, 560, 560, 569, 569, 578, 578, 596, 596, 604, 604, 615, 615, 640, 640, 660, 660]}, "dispersion_cm-1": {"(ζ, 0, 0)": {"ζ = 0": [0, 0, 0, 76, 76, 76, 139, 139, 161, 161, 177, 197, 197, 206, 264, 264, 264, 284, 284, 284, 295, 295, 298, 298, 298, 314, 350, 350, 350, 368, 368, 368, 376, 376, 385, 400, 426, 426, 474, 474, 474, 504, 504, 512, 533, 550, 553, 553, 553, 555, 555, 556, 563, 563, 564, 564, 595, 595, 595, 619, 619, 619, 633, 633, 633, 637], "ζ = 1/2*": [72, 72, 92, 92, 94, 127, 134, 153, 175, 175, 189, 189, 193, 229, 229, 230, 268, 276, 276, 280, 286, 286, 287, 298, 307, 313, 341, 350, 361, 361, 361, 372, 378, 378, 387, 387, 446, 452, 471, 471, 476, 503, 507, 507, 541, 544, 545, 545, 549, 550, 559, 559, 563, 564, 564, 567, 590, 595, 595, 619, 619, 620, 637, 638, 645, 645], "ζ = 1": [94, 94, 118, 118, 125, 125, 158, 158, 169, 169, 200, 200, 229, 229, 242, 242, 245, 245, 269, 269, 272, 272, 294, 294, 320, 320, 327, 327, 334, 334, 372, 372, 387, 387, 401, 401, 467, 467, 471, 471, 502, 502, 503, 503, 519, 519, 537, 537, 542, 542, 560, 560, 569, 569, 578, 578, 596, 596, 604, 604, 615, 615, 640, 640, 660, 660]}, "(ζ, ζ, 0)": {"ζ = 0": [0, 0, 0, 76, 76, 76, 139, 139, 161, 161, 177, 197, 197, 206, 264, 264, 264, 284, 284, 284, 295, 295, 298, 298, 298, 314, 350, 350, 350, 368, 368, 368, 376, 376, 385, 400, 426, 426, 474, 474, 474, 504, 504, 512, 533, 550, 553, 553, 553, 555, 555, 556, 563, 563, 564, 564, 595, 595, 595, 619, 619, 619, 633, 633, 633, 637], "ζ = 1/2*": [86, 89, 96, 100, 113, 131, 144, 165, 169, 187, 193, 196, 197, 226, 230, 244, 246, 258, 265, 280, 280, 293, 296, 297, 310, 312, 332, 342, 348, 349, 366, 368, 380, 389, 391, 394, 447, 455, 473, 481, 491, 498, 500, 517, 522, 536, 538, 539, 542, 552, 558, 561, 561, 573, 577, 581, 589, 590, 595, 611, 621, 624, 628, 639, 645, 660], "ζ = 1": [94, 94, 118, 118, 125, 125, 158, 158, 169, 169, 200, 200, 229, 229, 242, 242, 245, 245, 269, 269, 272, 272, 294, 294, 320, 320, 327, 327, 334, 334, 372, 372, 387, 387, 401, 401, 467, 467, 471, 471, 502, 502, 503, 503, 519, 519, 537, 537, 542, 542, 560, 560, 569, 569, 578, 578, 596, 596, 604, 604, 615, 615, 640, 640, 660, 660]}, "(ζ, ζ, ζ)": {"ζ = 0": [0, 0, 0, 76, 76, 76, 139, 139, 161, 161, 177, 197, 197, 206, 264, 264, 264, 284, 284, 284, 295, 295, 298, 298, 298, 314, 350, 350, 350, 368, 368, 368, 376, 376, 385, 400, 426, 426, 474, 474, 474, 504, 504, 512, 533, 550, 553, 553, 553, 555, 555, 556, 563, 563, 564, 564, 595, 595, 595, 619, 619, 619, 633, 633, 633, 637], "ζ = 1/4*": [61, 61, 78, 93, 93, 115, 141, 141, 167, 167, 196, 196, 197, 216, 242, 247, 247, 275, 275, 280, 280, 291, 303, 303, 311, 312, 341, 356, 356, 362, 365, 365, 377, 382, 382, 389, 440, 440, 474, 474, 479, 501, 508, 508, 538, 546, 546, 551, 551, 553, 555, 561, 562, 562, 567, 567, 592, 592, 596, 617, 622, 622, 623, 638, 638, 651], "ζ = 1/2": [80, 92, 92, 108, 108, 138, 138, 174, 175, 175, 193, 193, 211, 230, 243, 243, 249, 251, 251, 265, 269, 269, 306, 306, 320, 334, 338, 343, 346, 358, 358, 365, 365, 389, 393, 393, 449, 449, 493, 493, 493, 498, 498, 500, 512, 533, 533, 543, 543, 552, 555, 564, 564, 575, 575, 588, 588, 594, 597, 599, 624, 625, 625, 644, 644, 658]}}, "density_of_states": {"bin_width_cm-1": 40, "percent_of_modes": [0, 1, 7, 4, 7, 5, 7, 8, 6, 9, 0, 5, 7, 10, 12, 8, 3]}, "mean_frequency_cm-1": 390, "mean_frequency_by_element_cm-1": {"Y": 186, "Ni": 334, "O": 465}, "debye_temperature_of_the_mean_frequency_K": 749, "widest_gap_cm-1": 25, "branch_groups": [{"branches": 36, "range_cm-1": [0, 401], "kinetic_energy_percent": {"O": 43, "Y": 32, "Ni": 25}}, {"branches": 30, "range_cm-1": [426, 663], "kinetic_energy_percent": {"O": 88}}], "zero_point_energy_meV_per_atom": 72.6, "vibrational_free_energy_meV_per_atom": {"50 K": 72, "100 K": 72, "200 K": 65, "298 K": 52, "600 K": -24, "1000 K": -179}, "vibrational_entropy_J_per_K_mol_atoms": {"50 K": 0.7, "100 K": 3.1, "200 K": 9.8, "298 K": 16.2, "600 K": 30.9, "1000 K": 43.0}, "isochoric_heat_capacity_J_per_K_mol_atoms": {"50 K": 1.8, "100 K": 5.9, "200 K": 13.8, "298 K": 18.3, "600 K": 22.9, "1000 K": 24.2}, "isochoric_specific_heat_at_298_K_J_per_g_K": 0.495, "mean_on_site_force_constant_N_per_m": {"Y": 248, "Ni": 452, "O": 221}, "rms_displacement_along_one_axis_at_298_K_Å": {"Y": 0.07, "Ni": 0.049, "O": 0.067}, "rms_displacement_along_one_axis_at_0_K_Å": {"Y": 0.036, "Ni": 0.032, "O": 0.051}}, "ground_state": {"method": "r²SCAN+U", "program": "dft", "energy_above_hull_meV_per_atom": 66, "magnetic_order": "none"}, "notes_on_the_results": {"notes": ["The zone's boundary is listed only where a wave doubles the cell. The softest mode there has 97% of its kinetic energy on Y, and moves the atoms mostly across the wavevector. Y moves furthest."]}, "run_times": {"this_property": ["r²SCAN+U single point (22 atoms, 6×6×6 k-mesh): 15 s on 4 vCPUs (AMD EPYC).", "r²SCAN+U single point, 19 runs: from 27 s (22 atoms, 6×6×6 k-mesh) to 75 s (44 atoms, 108 k-points) on 16 vCPUs (AMD EPYC), summing to 17 min.", "r²SCAN+U DFPT permittivity and Born charges with their ground state (22 atoms, 5×5×5 k-mesh, 8×8×8 k-mesh for the field's response in a reduced basis): 4.7 min on 16 vCPUs (AMD EPYC).", "phonopy, phonon spectrum and thermal properties from given force constants (22 atoms): 8 s on 4 vCPUs (Intel Xeon).", "phonopy, phonon density of states from given force constants (22 atoms): 3 s on 4 vCPUs (Intel Xeon).", "phonopy, phonon dispersion from given force constants (22 atoms): 2 s on 4 vCPUs (Intel Xeon).", "Together these used 5.8 vCPU-hours."]}}